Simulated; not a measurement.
{"formula": "CrOsO4", "space_group": "Cmmm", "property": "relaxed structure and formation energy", "method": {"name": "r²SCAN+U (U = 1 eV on Cr)", "program": "our DFT code", "known_error": "On oxides and halides with a U in our tests, it missed measured formation enthalpies by 0.03 eV per atom and volumes by 1% on average. Its competing phases and elements may have used any of our builds. Put on one zero, their energies agreed within 0.13 meV per atom in nine of ten, but about one magnetic run in fifty ended in another state."}, "notes": ["A learned potential took the relaxation's first steps, and DFT finished it. No distortion of lower symmetry was looked for, except any that an order of spins or orbitals brings, so the crystal may be unstable against one.", "The values with spin–orbit coupling rest on a further run, with no atom moved and the spins started along c. All the others leave it out. In our tests on six compounds, our DFT code and VASP differed by 0.01 eV per atom on average in the coupling's effect on the formation energy.", "The hull is built from a list of measured and predicted phases of these elements, in the same method. Most of those were relaxed by a learned potential and then loosely by DFT, which in a few left the potential's cell as it was.", "The energies of the metals with a U, and of O₂, F₂ and Cl₂, each have a shift that is fitted to measured formation enthalpies.", "The states at the Fermi level are averaged over about 0.1 eV.", "A label such as O1 counts that element's sites, in the structure's order.", "The formation energy is relative to Cr's fitted energy, hcp Os and O₂'s fitted energy.", "The magnetic orders were compared without spin–orbit coupling, which is strong on Os, and can change which is lowest.", "r²SCAN+U can choose the wrong magnetic order, or give one to a crystal that really has none."], "caution": "Some of these results are doubtful; see the notes after them.", "structure": {"cell": {"a": 6.269, "b": 6.383, "c": 3.092}, "sites": [["Cr", "2a", 0, 0, 0], ["Os", "2c", 0.5, 0, 0.5], ["O", "4h", 0.1994, 0, 0.5], ["O", "4i", 0, 0.3061, 0]], "relaxed_in": "r²SCAN+U (U = 1 eV on Cr)", "before_relaxation": {"source": "a calculated one from the Open Quantum Materials Database", "space_group": "Cmmm", "cell": {"a": 6.316, "b": 6.382, "c": 3.134}, "sites": [["Cr", "2a", 0, 0, 0], ["Os", "2c", 0.5, 0, 0.5], ["O", "4h", 0.1985, 0, 0.5], ["O", "4i", 0, 0.3112, 0]]}}, "values": {"formation_energy_eV_per_atom": -1.695, "energy_above_hull_meV_per_atom": 27, "band_gap_eV": 0.0, "states_at_fermi_level_per_eV_per_atom": 0.36, "unenhanced_sommerfeld_coefficient_mJ_per_K2_per_mol_of_atoms": 0.84, "density_g_per_cm3": 8.22, "volume_Å3_per_atom": 10.31, "magnetic_order": "antiferromagnetic", "kind_of_order_is_decided_in_this_method": true, "net_moment_μB_per_formula_unit": 0.0, "formation_energy_with_spin_orbit_eV_per_atom": -1.713, "band_gap_with_spin_orbit_eV": 0.0, "states_at_fermi_level_with_spin_orbit_per_eV_per_atom": 0.29, "dimensions_of_bonding": 3, "is_polar": false, "nearest_neighbours_Å": {"Os–O": 1.88, "Cr–O": 1.95}, "neighbours": {"Cr": "6 O (2 at 1.95 and 4 at 1.99 Å) [CrO₆ octahedron, angles 78 to 102°]", "Os": "6 O (2 at 1.88 and 4 at 1.98 Å) [OsO₆ octahedron, angles 77 to 103°]", "O1": "1 Os at 1.88 Å and 2 Cr at 1.99 Å", "O2": "1 Cr at 1.95 Å and 2 Os at 1.98 Å"}, "shortest_distances_of_other_pairs_Å": {"Cr–Cr": 3.09, "Os–Os": 3.09, "Cr–Os": 3.5}, "lowest_mixture_of_other_formulas": [{"formula": "Cr3Os5O16", "space_group": "Cm", "share_of_atoms": 0.571, "formation_energy_eV_per_atom": -1.573, "structure_is_from": "our own calculations"}, {"formula": "Cr2OsO6", "space_group": "P4_2/mnm", "share_of_atoms": 0.429, "formation_energy_eV_per_atom": -1.879, "structure_is_from": "our own calculations"}], "energy_above_that_mixture_meV_per_atom": 9}, "notes_on_the_results": {"notes": ["Through its 6 O, Cr shares edges with 2 Cr, and corners with 8 Os. Through its 6 O, Os shares edges with 2 Os, and corners with 8 Cr.", "The crystal lies 27 meV per atom above another structure of this formula, one from our own calculations in space group P-42_1m. That structure has a formation energy of −1.722 eV per atom and 10.4 Å³ per atom, and is listed with 12 atoms in its primitive cell. On its own mesh of k-points, that structure's gap is zero in r²SCAN+U (a full calculation may find another magnetic order, and a gap that differs by about 1 eV).", "Occupations of the d shells' natural orbitals, out of 1 for each spin, with U = 1 eV on Cr: Cr, majority 0.98, 0.94, 0.93, 0.35, 0.32 and minority 0.24, 0.23, 0.11, 0.09, 0.06.", "The electrons with a U may settle in several states, and this is the lowest that a search found in this cell.", "The crystal comes out as a metal with its U, which suits insulators: a U favours moments, and an order of charges or orbitals that would open a gap can be missed."]}, "run_times": {"relaxation_and_ground_state": ["The learned potential PET-OMat, first guess at the structure, which DFT may not use (6 atoms): 9 s on 4 vCPUs (AMD EPYC).", "Our DFT code, r²SCAN+U single point (6 atoms, 144 k-points, spin-polarised): 51 s on 4 vCPUs (Intel Xeon).", "Our DFT code, r²SCAN+U search for the lowest filling of the orbitals, 2 runs (spin-polarised, light settings): 6 s (6 atoms, 54 k-points) and 13 s (12 atoms, 45 k-points) on 4 vCPUs (Intel Xeon).", "Our DFT code, r²SCAN+U single point, 17 runs: from 7 s (6 atoms, 448 k-points, light settings) to 33 s (6 atoms, 1,440 k-points, spin-polarised) on 4 vCPUs (Intel Xeon), summing to 4.1 min.", "Our DFT code, r²SCAN+U single point, 8 runs (spin-polarised): from 10 s (24 atoms, 128 k-points, light settings) to 40 s (24 atoms, 360 k-points) on 16 vCPUs, summing to 2.3 min.", "Our DFT code, r²SCAN+U relaxation, 7 runs (spin-polarised): from 11 s (12 atoms, 300 k-points, 6 steps) to 72 s (24 atoms, 147 k-points, 7 steps) on 16 vCPUs, summing to 3.0 min.", "Our DFT code, r²SCAN+U single point with band energies (12 atoms, 720 k-points, bands at 307 k-points, spin-polarised): 28 s on 16 vCPUs (Intel Xeon).", "Our DFT code, r²SCAN+U single point with density of states (12 atoms, 250 k-points, 2,000-point k-mesh for the density of states, spin-polarised): 18 s on 16 vCPUs (Intel Xeon).", "Our DFT code, r²SCAN+U+SOC single point with density of states (12 atoms, 250 k-points, 2,000-point k-mesh for the density of states): 99 s on 16 vCPUs (Intel Xeon).", "Together these used 2.4 vCPU-hours."]}}